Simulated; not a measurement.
{"material": "amorphous Sb₂₀Ga₇Te₅₇.₇Se₁₅.₃", "family": "chalcogenide glasses", "design": {"Ge": 0, "As": 0, "Sb": 20, "Si": 0, "Ga": 7, "chalcogens": {"Te": 79, "Se": 21}}, "nominal_atomic_percent": {"Sb": 20, "Ga": 7, "Te": 57.67, "Se": 15.33}, "method": "One small cell of this glass, which a learned potential quenched from the melt. r²SCAN-D3 in the DFT code relaxed the atoms without spin, in a cell whose volume the potential had set, and HSE06 was run on the result. A gap lies between a cell's highest filled and lowest empty levels at Γ. The gap without tail states leaves about four orbitals per hundred atoms out of each band. The formation energy is from the elements' crystals, with no correction. The quench is many orders of magnitude faster than any real melt's, and the glass has no hydrogen or pores, so a deposited film may be denser or lighter. This composition may crystallise or unmix when it is really melted. In tests r²SCAN-D3 lowered the potential's resting cells by 20 to 75 meV/atom, so the potential's structures are approximate. No glass with Sb and without Ge was compared with measurements. In such selenides this potential has given Sb four Se at 2.72 Å, where measured Ge–Ga–Sb–Se glasses have three at 2.58 Å, so this network may be its artefact.", "check_against_measurements": "None of these values has been checked against measurements.", "atoms_in_the_cell": {"Ga": 6, "Sb": 16, "Se": 12, "Te": 46}, "shows_crystalline_order": false, "formation_energy_ev_per_atom": -0.071, "r2scan_gap_ev": 0.569, "r2scan_gap_without_tail_states_ev": 1.015, "hse06_gap_ev": 0.777, "hse06_gap_without_tail_states_ev": 1.337, "relaxation": {"converged": true, "steps": 30, "energy_change_ev": -3.269, "largest_force_left_ev_per_angstrom": 0.05}, "structure_from_the_learned_potential": {"cubic_cell_side_angstrom": 13.863, "positions_angstrom": {"Ga": [[3.173, 2.253, 5.672], [9.871, 0.906, 7.689], [11.813, 5.932, 8.239], [0.025, 1.463, 0.311], [0.941, 7.948, 7.917], [12.083, 10.841, 6.01]], "Sb": [[8.396, 10.851, 6.66], [2.943, 13.657, 8.897], [11.467, 13.215, 3.054], [1.665, 9.333, 1.644], [7.266, 0.124, 10.085], [1.465, 12.076, 12.033], [4.255, 1.0, 12.154], [8.562, 8.246, 0.492], [10.363, 3.172, 1.119], [5.509, 9.744, 2.747], [5.779, 5.098, 4.206], [8.967, 5.1, 6.443], [11.304, 2.07, 10.739], [2.836, 3.565, 1.394], [0.528, 5.504, 4.559], [1.639, 12.589, 3.464]], "Se": [[1.551, 3.117, 4.062], [8.307, 4.397, 3.912], [1.621, 0.92, 10.98], [9.623, 5.691, 9.126], [1.625, 1.267, 7.182], [8.028, 13.445, 6.91], [13.597, 11.121, 2.411], [2.347, 1.027, 0.904], [6.977, 0.912, 12.568], [6.759, 11.899, 3.723], [3.241, 11.454, 1.575], [12.639, 1.991, 2.316]], "Te": [[7.584, 4.312, 0.539], [7.864, 13.03, 1.72], [0.627, 11.389, 9.349], [12.916, 13.316, 5.498], [2.674, 9.546, 9.045], [4.343, 11.993, 11.389], [8.903, 11.069, 11.366], [13.064, 7.555, 9.769], [9.142, 1.071, 3.47], [5.238, 3.606, 6.555], [5.019, 1.804, 9.409], [7.469, 8.583, 10.224], [0.178, 3.597, 12.637], [8.738, 2.561, 9.498], [4.492, 0.496, 4.244], [4.658, 12.395, 6.506], [2.357, 5.78, 7.318], [3.059, 6.823, 4.389], [4.475, 4.105, 12.766], [12.658, 13.234, 13.159], [13.846, 8.863, 5.571], [11.318, 4.695, 12.578], [3.198, 6.111, 11.368], [6.209, 10.533, 8.658], [6.649, 10.41, 0.175], [0.968, 9.256, 12.822], [13.594, 6.182, 1.88], [11.296, 9.898, 11.998], [11.68, 13.579, 9.121], [4.031, 7.189, 1.41], [6.917, 7.279, 6.396], [10.937, 2.611, 5.928], [1.506, 4.42, 9.689], [11.157, 6.853, 5.872], [7.797, 8.034, 3.199], [2.468, 10.821, 5.531], [5.952, 6.488, 8.885], [10.285, 10.616, 4.086], [8.508, 5.525, 12.101], [10.699, 10.408, 8.208], [5.054, 8.169, 12.798], [12.855, 3.512, 7.957], [10.005, 0.564, 12.924], [10.875, 9.808, 0.907], [10.948, 5.66, 2.536], [5.392, 2.692, 2.405]]}}, "structure_relaxed_by_dft": {"cubic_cell_side_angstrom": 13.863, "positions_angstrom": {"Ga": [[3.42, 2.058, 5.372], [10.044, 0.843, 7.657], [11.556, 6.182, 8.61], [13.702, 1.364, 0.32], [1.011, 7.804, 8.199], [12.246, 10.877, 5.94]], "Sb": [[8.484, 10.962, 6.733], [3.186, 13.736, 8.789], [11.37, 13.026, 3.011], [1.601, 9.38, 1.646], [7.199, 0.38, 10.407], [1.614, 12.171, 11.942], [4.057, 1.501, 12.192], [9.167, 7.459, 1.148], [10.155, 2.675, 1.079], [5.264, 9.039, 2.643], [5.837, 5.127, 4.194], [8.769, 5.083, 6.523], [11.266, 1.933, 10.931], [2.495, 3.397, 1.582], [0.462, 5.609, 4.421], [1.774, 12.49, 3.594]], "Se": [[1.507, 3.06, 4.009], [8.385, 4.26, 4.074], [1.659, 0.942, 10.627], [9.285, 6.616, 9.306], [1.867, 1.106, 6.924], [8.185, 13.537, 6.748], [13.708, 11.15, 2.492], [2.079, 0.869, 1.043], [6.835, 1.23, 12.84], [6.74, 11.26, 4.062], [3.379, 11.297, 1.702], [12.373, 2.065, 2.239]], "Te": [[7.802, 4.269, 12.512], [7.456, 12.653, 1.986], [1.194, 11.347, 9.263], [12.901, 13.378, 5.384], [3.129, 9.179, 9.038], [4.436, 12.511, 12.015], [8.542, 11.205, 11.664], [13.204, 7.439, 10.106], [8.902, 0.762, 3.325], [5.233, 3.559, 6.432], [5.108, 2.143, 9.566], [6.908, 9.036, 10.353], [0.235, 3.521, 12.766], [8.914, 2.512, 9.485], [4.758, 0.617, 3.627], [4.872, 12.377, 5.699], [2.146, 5.626, 7.232], [3.014, 6.799, 4.276], [5.042, 4.907, 12.933], [12.618, 13.082, 13.164], [0.095, 8.856, 5.888], [11.439, 4.291, 12.568], [3.12, 5.941, 11.218], [6.148, 10.998, 8.529], [6.619, 9.696, 0.276], [1.324, 9.321, 12.714], [13.535, 6.369, 1.787], [10.895, 9.8, 11.954], [11.712, 13.256, 9.081], [3.672, 6.827, 1.471], [6.622, 7.282, 6.384], [11.082, 2.825, 6.2], [2.101, 4.004, 9.487], [10.941, 6.885, 6.14], [7.896, 8.031, 3.532], [2.63, 10.595, 5.603], [5.277, 6.841, 8.812], [10.403, 10.53, 4.148], [8.993, 6.725, 11.863], [10.947, 10.688, 8.342], [4.521, 9.108, 12.166], [12.516, 3.652, 8.425], [10.034, 0.273, 13.142], [10.922, 9.671, 0.883], [10.961, 5.516, 2.453], [5.267, 2.984, 2.028]]}}, "run_times": ["a learned potential's quench at 0.5 K/ps in LAMMPS, 4 melts to a run, 4 runs (399 to 402 atoms): 7,557 to 7,619 s each on 4 vCPUs (Intel Xeon).", "a learned potential's quench of 6 small cells in LAMMPS (80 atoms): 214 s on 4 vCPUs (AMD EPYC).", "r²SCAN-D3 relaxation, 6 runs (80 to 83 atoms): 333 to 869 s each on 16 vCPUs (Intel Xeon).", "r²SCAN-D3 single point, 6 runs (80 to 83 atoms): 19 to 39 s each on 16 vCPUs (AMD EPYC, Intel Xeon).", "HSE06 single point, 6 runs (80 to 83 atoms): 228 to 592 s each on 16 vCPUs (AMD EPYC)."]}